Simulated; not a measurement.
{"formula": "Nb3Rh", "space_group": "Pm-3n", "property": "surface energy and work function", "of": {"face": "(1 1 0)", "terminations": ["Nb, with Rh at 0.91 Å beneath it as cut", "Nb, with Nb at 0.91 Å and Rh at 1.82 Å beneath it as cut"]}, "method": {"name": "r²SCAN on a slab", "program": "dft", "known_error": "In our r²SCAN tests, work functions were 0.2 eV too low on average and up to 0.7 (37 faces of 16 crystals), and five elements' mean surface energies within 21% of measurement; compounds' are untested."}, "notes": ["The surface stress is rough: in our test on one face of a metal, it went from 0.8 to 1.9 N/m with the mesh and the thickness.", "The cut breaks 37.3 Nb–Nb (2.57 to 3.15 Å) and 21.3 Nb–Rh (2.88 Å) bonds per nm², for the two new faces together.", "The slab's two sides differ, so its energy and stress are their means, and any pair of numbers is in the order of the terminations.", "The slab is bare and stoichiometric. A learned potential (PET-OMat) chose its cut and starting positions, from which r²SCAN relaxed it, with its middle held. A reconstruction may have been missed, and no other thickness was tried."], "values": {"mean_surface_energy_J_per_m2": 2.86, "work_function_eV": [3.69, 3.99], "mean_tensile_surface_stress_averaged_over_directions_N_per_m": 1.9, "outer_atoms_move_out_from_slab_middle_A": [{"Nb": -0.16}, {"Nb": -0.29}]}, "structure": {"cell": {"a": 5.149}, "sites": [["Nb", "6c", 0.25, 0, 0.5], ["Rh", "2a", 0, 0, 0]], "relaxed_in": "r²SCAN", "starting_structure": "a measured one from the Crystallography Open Database", "slab": {"atoms": 24, "thickness_A": 10.9, "surface_cell": {"a": 5.15, "b": 7.28, "gamma": 90.0}}}, "ground_state": {"method": "r²SCAN", "program": "dft", "energy_above_hull_meV_per_atom": 0, "magnetic_order": "none"}, "notes_on_the_results": {"notes": ["Another cut of this face gives 2.82 J/m²."]}, "run_times": {"this_property": ["The learned potential PET-OMat, first guess at the structure, which DFT may not use (8 atoms): 10 s on 4 vCPUs (AMD EPYC).", "The learned potential PET-OMat, screening and relaxations of candidate slabs, 3 runs (at most 112 atoms): from 40 s (1 face) to 1.7 min (8 faces) on 16 vCPUs, summing to 3.2 min.", "r²SCAN relaxation in a fixed cell, 7 runs (cell with vacuum): from 2.6 min (32 atoms, 25 k-points, 7 steps) to 20 min (64 atoms, 15 k-points, 8 steps) on 16 vCPUs (AMD EPYC), summing to 59 min.", "r²SCAN single point, 11 runs: from 16 s (16 atoms, 832 k-points) to 6.4 min (48 atoms, 66 k-points, cell with vacuum) on 16 vCPUs, summing to 22 min.", "r²SCAN single point, 3 runs (8 atoms): from 16 s (1,573 k-points) to 67 s (1,584 k-points) on 4 vCPUs (AMD EPYC), summing to 2.3 min.", "Together these used 23 vCPU-hours.", "These runs were for 7 cuts of its faces together."]}}